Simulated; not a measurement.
{"step": "Me-amd* → CH3NC(CH3)NCH2* + H*", "abbreviations": {"Me-amd": "N,N'-dimethylacetamidinate, C4H9N2"}, "face": "CsCl-type RuSi(110)", "about": "Part of a network of reactions for the thermal atomic layer deposition of RuSi on itself. The slab was cut from the crystal at rev-vdW-DF2's lattice (a = 2.931 Å), and is 6.3 Å thick, with its lowest 50% of atoms held and Ru and Si outermost. In rev-vdW-DF2 it had the lowest surface energy of 8 endings of 5 low-index faces that aren't polar, each in its smallest cell, at chemical potentials midway between those of the film's equilibria with its two neighbouring solids. In rev-vdW-DF2's tests of this slab with Cl, CO and an adatom, a finer k-mesh than the energies' moved an energy of adsorption by up to 0.03 eV (1.5%), a wider cell (where the site was the same) by 0.02 eV (1.1%), and more held layers by 0.04 eV (2.2%), where the percentages are of those energies' mean size. The film is taken to be this form of the crystal, though it may grow in another, or be amorphous.", "method": "Plane-wave PAW DFT in our DFT code. rev-vdW-DF2 made the structures and vibrations, from starts that learned potentials proposed, and r²SCAN+rVV10, optB88-vdW and RPBE are single points on those structures. optB88-vdW is close kin to rev-vdW-DF2, so their agreement shows little, and RPBE has no dispersion, so it binds large fragments too weakly. A star marks what is adsorbed. Each fragment is alone in its cell on a clean face, where a film that grows is crowded and rough. Energies are electronic, with no zero-point energy unless they say so. The slab is Ru32Si32, with its lowest 32 atoms held, in a cell of 0.97 nm² by 25 Å, with a dipole correction. Its k-mesh is 2×2 shifted for structures and 3×3 for energies, which are extrapolated from a Gaussian smearing of 0.2 eV. Each energy had a search for lower electronic states. rev-vdW-DF2's also tested for a magnet, and the other methods have spin only where it found one. Wavenumbers are with the slab held still, so by the reduced mass the stretch of a bond to one of its atoms is too low, by up to about half where that atom is much the lighter. Reactants and products are each at their lowest found, and apart, from runs that aren't among those timed here. Atoms count as bonded within 1.22 times the sum of their covalent radii plus 0.1 Å, and hollows of different stacking aren't told apart.", "search": "The learned potential PET-MAD began 18 scans and 40 guesses with the bonds half made, and refined the lowest, which it also tried at 24 other places. Another learned potential climbed from 32 copies of the lowest tops. DFT tried 2 of the lowest paths, and a lower one may exist. Moves between sites and conformers are taken to be faster than the step. One calculator jumped between all these structures, which is the likely cause of any warning on its trajectory's energy.", "known_errors": ["Against 15 barriers of small molecules on Ru, Rh, Ir and NiAl, derived from measurements (three are those of functionals that match molecular beams, one of them RPBE), the mean absolute error was 0.41 eV (46% of the mean size) in rev-vdW-DF2, 0.50 (55%) in r²SCAN+rVV10, 0.35 (39%) in optB88-vdW and 0.16 (18%) in RPBE. On average rev-vdW-DF2 put the 7 from the gas 0.56 eV (77%) too low, the 5 splittings on the surface 0.29 eV (31%) too low and the 3 recombinations 0.28 eV (22%) too high. In rev-vdW-DF2, 29 differences between them of over 0.2 eV (0.87 on average) were 58% off, and 86% had the right sign. So rev-vdW-DF2 missed our pass mark (0.2 eV and 25%, with differences under 50% off and 85% right in sign). RPBE met it. Trends between faces are barely tested. No measured case had a halogen, a precursor or a large ligand, or was on Mo or a silicide.", "A random 162 steps were searched again on PET-MAD alone, about three times as hard and from another seed. In rev-vdW-DF2 its top was over 0.1 eV lower (about 14% of a typical barrier) in 24, and that much higher in 11. Only 10 of the lower ones were converged saddles that lead to the products, and those were at most 0.5 eV lower.", "As a test of the program alone, VASP made r²SCAN+rVV10 single points on the same structures for 1099 steps of smaller fragments without spin. Its barriers differed from our DFT code's by a mean 0.004 eV (0.6% of their mean size), and by at most 0.03."], "outcome": "The top is a saddle that was converged on DFT's forces, with a negative curvature along its mode. DFT relaxations from its two sides gave the structures before and after it. Those could stop at 0.05 eV/Å, so either may be a shelf and no true minimum.", "top_above_the_reactants_eV": {"rev-vdW-DF2": 1.06, "r²SCAN+rVV10": 1.07, "optB88-vdW": 1.13, "RPBE": 1.17, "range": "0.11 eV, 10% of their mean size (0.07 eV without RPBE)"}, "reaction_energy_eV": {"rev-vdW-DF2": 0.39, "r²SCAN+rVV10": 0.54, "optB88-vdW": 0.35, "RPBE": 0.47, "range": "0.19 eV, 43% of their mean size (0.19 eV without RPBE)", "signs": "agree"}, "rates": {"about": "By transition-state theory, at kT/h over the highest in free energy of the top and the two sides, with no tunnelling, diffusion or count of equivalent paths. Where two fragments meet, a constant is per site, and is to be multiplied by both coverages. The adsorbate's atoms vibrate harmonically on a rigid slab, with imaginary modes and those under 50 cm⁻¹ raised to that, which understates the entropy of what is loosely bound.", "°C": [200, 300, 400], "forward": {"rev-vdW-DF2_zero_point_change_to_the_top_eV": -0.16, "rev-vdW-DF2_prefactor_over_the_top_at_300_°C_per_s": "6.6e+12", "log10_rate_constant_per_s": {"rev-vdW-DF2": [3.1, 4.9, 6.1], "r²SCAN+rVV10": [3.0, 4.8, 6.1], "optB88-vdW": [2.4, 4.3, 5.6], "RPBE": [1.9, 3.9, 5.3], "range": [1.2, 1.0, 0.8], "range_without_RPBE": [0.7, 0.6, 0.5]}}, "backward": {"rev-vdW-DF2_zero_point_change_to_the_top_eV": 0.0, "rev-vdW-DF2_prefactor_over_the_top_at_300_°C_per_s": "1.1e+13", "log10_rate_constant_per_s": {"rev-vdW-DF2": [5.9, 7.2, 8.1], "r²SCAN+rVV10": [7.4, 8.4, 9.1], "optB88-vdW": [4.7, 6.2, 7.2], "RPBE": [5.5, 6.9, 7.8], "range": [2.7, 2.2, 1.9], "range_without_RPBE": [2.7, 2.2, 1.9]}}}, "in_rev-vdW-DF2": {"apart": {"Me-amd*": "N to 1 Ru (×2)", "CH3NC(CH3)NCH2*": "C to 1 Ru; N to 1 Ru; N to 1 Si", "H*": "H to 1 Ru"}, "along_the_path": {"before": {"eV_against_the_top_on_the_structures_mesh": -1.02, "parting_C1–H2_Å": 1.1, "bonded": "N to 1 Si; N to 1 Ru"}, "top": {"eV_against_the_top_on_the_structures_mesh": 0.0, "parting_C1–H2_Å": 1.58, "bonded": "C to 1 Ru; H to 1 Ru; N to 1 Si; N to 1 Ru"}, "after": {"eV_against_the_top_on_the_structures_mesh": -0.4, "parting_C1–H2_Å": 2.36, "bonded": "C to 1 Ru; H to 1 Ru and 1 Si; N to 1 Si; N to 1 Ru"}}, "at_the_top": {"bonds_to_the_slab_Å": {"C1–Ru(s)": [2.33], "H2–Ru(s)": [1.64], "N5–Si(s)": [1.8], "N11–Ru(s)": [2.16]}, "own_bonds_Å": {"C1–N5": 1.46, "N5–C6": 1.36, "C6–C7": 1.5, "C6–N11": 1.32, "N11–C12": 1.46}, "bader_charge_e": -0.8, "bader_charges_e": {"C1": 0.18, "N5": -1.4, "C6": 1.02, "C7": 0.02, "N11": -1.1, "C12": 0.33}, "work_function_eV": {"clean": 5.14, "with_it": 3.71}, "d_band_centre_of_the_bonded_atoms_when_clean_eV": -1.33, "largest_move_of_a_slab_atom_Å": 0.17, "wavenumbers_cm-1": "844i 51 77 119 144 154 165 204 244 279 292 330 393 505 532 554 655 783 862 966 1007 1017 1091 1121 1123 1153 1217 1350 1357 1386 1417 1420 1428 1444 1460 1521 1946 2914 2916 2957 2962 2976 3012 3021 3056", "structure_Å": "C1 0.00 0.00 2.13; H2 1.14 -0.92 1.53; H3 -0.83 -0.63 2.48; H4 0.76 0.03 2.93; N5 -0.42 1.36 1.78; C6 -0.73 2.37 2.63; C7 -0.66 2.12 4.11; H8 -1.58 2.45 4.61; H9 -0.53 1.05 4.32; H10 0.19 2.66 4.57; N11 -1.08 3.53 2.11; C12 -1.35 4.67 2.98; H13 -1.20 4.45 4.04; H14 -0.67 5.50 2.70; H15 -2.38 5.02 2.82; Ru(s) 0.50 -0.83 0.02; Si(s) -0.38 1.58 0.00; Ru(s) -1.26 3.91 -0.01"}}, "run_times": ["a search for a fragment's poses with the learned potential PET-MAD (79 atoms): 512 s on 16 vCPUs (AMD EPYC).", "a search for a step's saddles with the learned potential PET-MAD (79 atoms): 479 s on 16 vCPUs (Intel Xeon).", "rev-vdW-DF2 search for a saddle and its ends in our DFT code, with the learned potential PET-MAD choosing the steps (79 atoms): 472 s on 16 vCPUs (AMD EPYC).", "rev-vdW-DF2 relaxation of a slab in our DFT code (64 atoms): 22 s on 16 vCPUs (AMD EPYC).", "rev-vdW-DF2 single point on a slab in our DFT code, with a search for lower electronic states, 3 runs (64 to 79 atoms): 13 to 207 s each on 16 vCPUs (AMD EPYC).", "r²SCAN+rVV10 single point on a slab in our DFT code, with a search for lower electronic states, 2 runs (64 to 79 atoms): 79 to 107 s each on 16 vCPUs (AMD EPYC).", "optB88-vdW single point on a slab in our DFT code, with a search for lower electronic states, 2 runs (64 to 79 atoms): 22 to 82 s each on 16 vCPUs (AMD EPYC, Intel Xeon).", "RPBE single point on a slab in our DFT code, with a search for lower electronic states, 2 runs (64 to 79 atoms): 19 to 77 s each on 16 vCPUs (AMD EPYC).", "searches for saddles and their ends with a learned potential, and not DFT (79 atoms): 24 s on one shared H100.", "rev-vdW-DF2 force constants of an adsorbate by finite differences in our DFT code, 3 runs (79 atoms): 350 to 568 s each on 16 vCPUs (AMD EPYC, Intel Xeon)."]}